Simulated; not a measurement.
{"series": "dissociative adsorption, as the face changes (reaction: SnCl₄(g) → SnCl₃* + Cl*; crystal: Ge; cover of the other sites: H)", "what_changes": "the face", "about": "These values are gathered from the members' own records, and the series may have further members that aren't given here. A pair of members is compared in the methods that have both. The methods disagree on it if two put it in opposite orders, each by more than any stated margin, and it's otherwise too close to tell if one is within that margin. Signs are counted likewise. A percentage is null where the mean size is within the margin. Agreement between methods doesn't show that they're right.", "quantities": [{"quantity": "the largest rise on the whole way from the reactants to the products, any desorption included, in eV", "methods_and_checks": ["Plane-wave PAW DFT on slabs in the DFT code, with no zero-point terms. A learned potential proposed the structures, r²SCAN+rVV10 converged them, and any other method is a single point on those. This sort of step missed our check against measurements. Against 3 measured activation energies of hydrides' and HCl's sticking on Si(001) and Ge(001), with zero-point terms added and the lowest of our mechanisms for each, r²SCAN+rVV10 was off by 0.33 eV on average (98% of their mean size), and too low in each. On the same structures the error was 0.26 eV (77%) in HSE06-D3(BJ), 0.21 eV (62%) in rev-vdW-DF2, 0.19 eV (57%) in RPBE. An apparent activation energy of sticking is only a rough measure of the saddle's energy from the gas. RPBE has no dispersion term, so can put a state that dispersion binds, as it does a large adsorbed molecule, far too high. The methods' agreement is therefore also counted without it. A value “on a cluster” is a hybrid's on the slab, corrected to the named method on a cluster that is cut from it, and so isn't independent of that hybrid's."], "members": [{"member": "(001)-2×1, at the two atoms of one dimer (bare Ge and bare Ge)", "note": "No saddle was found.", "r²SCAN+rVV10": 0.0}, {"member": "(110), at two bonded surface atoms (bare Ge and bare Ge)", "note": "No saddle was found.", "r²SCAN+rVV10": 0.0}]}, {"quantity": "the reaction energy, in eV", "methods_and_checks": ["Plane-wave PAW DFT on slabs in the DFT code, with no zero-point terms. A learned potential proposed the structures, r²SCAN+rVV10 converged them, and any other method is a single point on those. This sort of step missed our check against measurements. Against 3 measured activation energies of hydrides' and HCl's sticking on Si(001) and Ge(001), with zero-point terms added and the lowest of our mechanisms for each, r²SCAN+rVV10 was off by 0.33 eV on average (98% of their mean size), and too low in each. On the same structures the error was 0.26 eV (77%) in HSE06-D3(BJ), 0.21 eV (62%) in rev-vdW-DF2, 0.19 eV (57%) in RPBE. An apparent activation energy of sticking is only a rough measure of the saddle's energy from the gas. RPBE has no dispersion term, so can put a state that dispersion binds, as it does a large adsorbed molecule, far too high. The methods' agreement is therefore also counted without it. A value “on a cluster” is a hybrid's on the slab, corrected to the named method on a cluster that is cut from it, and so isn't independent of that hybrid's."], "members": [{"member": "(001)-2×1, at the two atoms of one dimer (bare Ge and bare Ge)", "r²SCAN+rVV10": -2.64, "HSE06-D3(BJ)": -2.91, "rev-vdW-DF2": -2.33, "RPBE": -1.41, "ωB97M-V on a cluster": -2.81}, {"member": "(110), at two bonded surface atoms (bare Ge and bare Ge)", "r²SCAN+rVV10": -2.43, "HSE06-D3(BJ)": -2.69, "rev-vdW-DF2": -2.11, "RPBE": -1.09, "ωB97M-V on a cluster": -2.6}], "agreement": {"margin": 0.03, "all methods but RPBE and ωB97M-V on a cluster": {"on_each_member's_sign": {"agree": 2, "disagree": 0}, "on_each_pair's_order": {"agree": 1, "disagree": 0}}, "all methods": {"on_each_member's_sign": {"agree": 2, "disagree": 0}, "on_each_pair's_order": {"agree": 1, "disagree": 0}}, "HSE06-D3(BJ) against r²SCAN+rVV10": {"on_each_member's_sign": {"agree": 2, "disagree": 0}, "on_each_pair's_order": {"agree": 1, "disagree": 0}, "mean_difference": -0.265, "mean_absolute_difference_as_percent_of_the_mean_size": 10.5, "mean_absolute_difference_in_changes_between_members_as_percent_of_their_mean_size": 4.8}, "rev-vdW-DF2 against r²SCAN+rVV10": {"on_each_member's_sign": {"agree": 2, "disagree": 0}, "on_each_pair's_order": {"agree": 1, "disagree": 0}, "mean_difference": 0.315, "mean_absolute_difference_as_percent_of_the_mean_size": 12.4, "mean_absolute_difference_in_changes_between_members_as_percent_of_their_mean_size": 4.8}, "RPBE against r²SCAN+rVV10": {"on_each_member's_sign": {"agree": 2, "disagree": 0}, "on_each_pair's_order": {"agree": 1, "disagree": 0}, "mean_difference": 1.29, "mean_absolute_difference_as_percent_of_the_mean_size": 50.7, "mean_absolute_difference_in_changes_between_members_as_percent_of_their_mean_size": 52.4}, "ωB97M-V on a cluster against r²SCAN+rVV10": {"on_each_member's_sign": {"agree": 2, "disagree": 0}, "on_each_pair's_order": {"agree": 1, "disagree": 0}, "mean_difference": -0.17, "mean_absolute_difference_as_percent_of_the_mean_size": 6.7, "mean_absolute_difference_in_changes_between_members_as_percent_of_their_mean_size": 0.0}}}]}